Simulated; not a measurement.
{"formula": "LaFeAl3", "space_group": "Pm-3m", "property": "Bader charges", "method": {"name": "r²SCAN, with Bader's analysis of the density", "program": "our DFT code", "known_error": "In our tests on over 100 crystals, our DFT code's and VASP's mean charges of an element differed by 0.01 e in the median, and by about 0.3 e at most, in perchlorates, where our DFT code's match a calculation with all the electrons."}, "notes": ["A Bader charge is not an oxidation state: in a salt it's usually smaller, and in an alloy it also counts how the atoms share the space.", "Our own script averages the atoms' charges, and gives any maximum of the density on a bond between two like atoms of a non-metal or metalloid to those atoms.", "Electrons between the atoms, as in an electride, count as an atom's unless the density has a maximum there.", "The remaining notes are on the crystal's structure and ground state.", "r²SCAN puts the magnetic metals Cr, Fe and Co too low in energy beside many of their compounds, so one that has been made can seem unstable, most of all where that element is among its competing phases.", "r²SCAN can give a metal moments that are too large, or that the real one lacks, and can choose the wrong order."], "structure": {"cell": {"a": 4.584}, "sites": [["La", "1a", 0, 0, 0], ["Fe", "1b", 0.5, 0.5, 0.5], ["Al", "3c", 0, 0.5, 0.5]], "relaxed_in": "r²SCAN", "starting_structure": "a calculated one from the Alexandria database"}, "values": {"mean_charges_e": {"La": 1.16, "Fe": -4.14, "Al": 0.99}, "mean_basin_volumes_Å3": {"La": 23.8, "Fe": 32.7, "Al": 13.3}}, "ground_state": {"method": "r²SCAN", "program": "our DFT code", "energy_above_hull_meV_per_atom": 89, "magnetic_order": "antiferromagnetic"}, "run_times": {"this_property": ["Our DFT code, r²SCAN single point with Bader charges (10 atoms, 486 k-points, spin-polarised): 19 s on 16 vCPUs (AMD EPYC)."]}}